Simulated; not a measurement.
{"formula": "K8As2Po", "space_group": "Immm", "property": "relaxed structure and formation energy", "method": {"name": "r²SCAN+rVV10", "program": "our DFT code", "known_error": "On compounds with a large volume per atom in our tests, it missed measured formation enthalpies by 0.06 eV per atom and volumes by 1.7% on average."}, "notes": ["A learned potential took the relaxation's first steps, and DFT finished it. No distortion of lower symmetry was looked for, except any that an order of spins or orbitals brings, so the crystal may be unstable against one.", "The values with spin–orbit coupling rest on a further run, with no atom moved. All the others leave it out. In our tests on six compounds, our DFT code and VASP differed by 0.01 eV per atom on average in the coupling's effect on the formation energy.", "The hull is built from a list of measured and predicted phases of these elements, in the same method. Most of those were relaxed by a learned potential and then loosely by DFT, which in a few left the potential's cell as it was.", "Without spin–orbit coupling, which lowers free atoms of Tl, Pb, Bi and Po, the cohesive energy is too high.", "The density takes Po's mass number as 209.", "A label such as K1 counts that element's sites, in the structure's order.", "Our list of phases has no other structure of this formula, so none was compared.", "Nearly all the compounds of Po from which the hull is built are copies of like elements' compounds, so a missing competing phase is likelier than usual.", "Polonium has no stable isotope, so this crystal is radioactive."], "caution": "Some of these results are doubtful; see the notes after them.", "structure": {"cell": {"a": 5.556, "b": 8.421, "c": 16.903}, "sites": [["K", "4g", 0, 0.3001, 0], ["K", "4i", 0, 0, 0.1699], ["K", "8l", 0, 0.2245, 0.3378], ["As", "4j", 0.5, 0, 0.3181], ["Po", "2b", 0, 0.5, 0.5]], "relaxed_in": "r²SCAN+rVV10", "before_relaxation": {"source": "a guess, made by putting other elements into another crystal's structure, with its cell estimated from like compounds, by learned potentials and a fit to DFT's volumes", "space_group": "Immm", "cell": {"a": 5.572, "b": 8.576, "c": 16.956}, "sites": [["K", "4g", 0, 0.3024, 0], ["K", "4i", 0, 0, 0.1675], ["K", "8l", 0, 0.2212, 0.3374], ["As", "4j", 0.5, 0, 0.3165], ["Po", "2b", 0, 0.5, 0.5]]}}, "values": {"formation_energy_eV_per_atom": -0.632, "energy_above_hull_meV_per_atom": 1, "cohesive_energy_eV_per_atom": 2.08, "band_gap_eV": 0.74, "gap_is_direct": true, "least_direct_gap_eV": 0.74, "density_g_per_cm3": 2.82, "volume_Å3_per_atom": 35.95, "magnetic_order": "none", "formation_energy_with_spin_orbit_eV_per_atom": -0.612, "band_gap_with_spin_orbit_eV": 0.72, "least_direct_gap_with_spin_orbit_eV": 0.73, "dimensions_of_bonding": 3, "is_polar": false, "nearest_neighbours_Å": {"K–K": 3.37, "K–As": 3.38, "K–Po": 3.59}, "neighbours": {"K1": "7 K (1 at 3.37, 2 at 3.83 and 4 at 3.91 Å), 2 As at 3.51 Å and 2 Po at 3.76 Å", "K2": "8 K (2 at 3.41, 4 at 3.62 and 2 at 3.83 Å), 2 As at 3.74 Å and 2 Po at 4.00 Å [2 more As at 4.22 Å]", "K3": "3 As (2 at 3.38 and 1 at 3.51 Å), 6 K at 3.41 to 3.91 Å and 1 Po at 3.59 Å", "As": "10 K (4 at 3.38, 4 at 3.51 and 2 at 3.74 Å)", "Po": "12 K (4 at 3.59, 4 at 3.76 and 4 at 4.00 Å) [cuboctahedron]"}, "lowest_mixture_of_other_formulas": [{"formula": "K3As", "space_group": "P6_3/mmc", "share_of_atoms": 0.727, "formation_energy_eV_per_atom": -0.468, "structure_is_from": "the Materials Project"}, {"formula": "K2Po", "space_group": "Pnma", "share_of_atoms": 0.273, "formation_energy_eV_per_atom": -1.07, "structure_is_by_analogy": true}], "energy_above_that_mixture_meV_per_atom": 1}, "notes_on_the_results": {"notes": ["The formation energy is relative to bcc K, grey As and simple cubic Po.", "The relaxed crystal is itself among the listed phases, one built by analogy with a form of K₈As₂Te.", "No moments survive from a start with parallel spins.", "The band gap is direct, at Γ. The valence bands are as high at the zone-boundary point k = (0, 0, 1), to within 0.01 eV. Here k is in the reciprocal axes of the conventional cell.", "Spin–orbit coupling changes the gap by at most a third, and on average narrows the direct gaps by under a third of the least one, so the bands are taken not to be inverted by it.", "Spin–orbit coupling narrows the gap in r²SCAN+rVV10 little, if at all. In our tests on such compounds of Pb, Bi or Po, that gap was typically 20 to 30% narrower than HSE06's, which may itself be too wide."]}, "run_times": {"relaxation_and_ground_state": ["The learned potential PET-MAD, first guess at the structure, which DFT may not use (11 atoms): 10 s on 4 vCPUs (AMD EPYC).", "Our DFT code, r²SCAN+rVV10 single point, 2 runs (11 atoms): 29 s (45 k-points) and 1.9 min (24 k-points, spin-polarised) on 4 vCPUs (Intel Xeon).", "Our DFT code, r²SCAN+rVV10 relaxation, 2 runs (11 atoms): 36 s (120 k-points, 2 steps) and 2.6 min (48 k-points, 13 steps) on 16 vCPUs (Intel Xeon).", "Our DFT code, r²SCAN+rVV10 single point with band energies, 2 runs (11 atoms, 72 k-points): 11 s (bands at 19 k-points) and 24 s (bands at 78 k-points) on 16 vCPUs (Intel Xeon).", "Our DFT code, r²SCAN+rVV10 single point with band energies (11 atoms, 72 k-points, bands at 15 k-points): 40 s on 4 vCPUs (Intel Xeon).", "Our DFT code, r²SCAN+rVV10+SOC single point with band energies, 2 runs (11 atoms, 45 k-points): 66 s (bands at 10 k-points) and 6.3 min (with a search for the band edges over many further k-points) on 16 vCPUs (Intel Xeon).", "Together these used 3.2 vCPU-hours."]}}